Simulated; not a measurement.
{"formula": "CaLuCuSeS2", "space_group": "Cmcm", "property": "relaxed structure and formation energy", "method": {"name": "r²SCAN", "program": "dft", "known_error": "On compounds other than oxides and halides in our tests, it missed measured formation enthalpies by 0.06 eV per atom and volumes by 1.6% on average. Its competing phases and elements may have used any of our builds. Put on one zero, their energies agreed within 0.13 meV per atom in nine of ten, but about one magnetic run in fifty ended in another state."}, "notes": ["A learned potential took the relaxation's first steps, and DFT finished it. No distortion of lower symmetry was looked for, except any that an order of spins or orbitals brings, so the crystal may be unstable against one.", "The hull is built from a list of measured and predicted phases of these elements, in the same method. Most of those were relaxed by a learned potential and then loosely by DFT, which in a few left the potential's cell as it was.", "In our tests the cohesive energies of 22 transition metals missed by 0.4 eV per atom on average, and a compound carries its elements' errors in proportion.", "Our list of phases has no other structure of this formula, so none was compared.", "r²SCAN puts Cu's and Ag's filled d levels too high, so such a compound's gap is typically 0.6 to 1.1 eV too narrow, and can close."], "structure": {"cell": {"a": 3.837, "b": 12.841, "c": 10.316}, "sites": [["Ca", "4c", 0, 0.2315, 0.25], ["Lu", "4a", 0, 0, 0], ["Cu", "4c", 0, 0.5249, 0.25], ["Se", "4c", 0, 0.9063, 0.25], ["S", "8f", 0, 0.3665, 0.5737]], "relaxed_in": "r²SCAN", "before_relaxation": {"source": "a calculated one from the Open Quantum Materials Database", "space_group": "Cmcm", "cell": {"a": 3.843, "b": 12.882, "c": 10.332}, "sites": [["Ca", "4c", 0, 0.2312, 0.25], ["Lu", "4a", 0, 0, 0], ["Cu", "4c", 0, 0.5267, 0.25], ["Se", "4c", 0, 0.9061, 0.25], ["S", "8f", 0, 0.3654, 0.5721]]}}, "values": {"formation_energy_eV_per_atom": -1.796, "energy_above_hull_meV_per_atom": 17, "cohesive_energy_eV_per_atom": 4.92, "band_gap_eV": 1.48, "gap_is_direct": false, "least_direct_gap_eV": 1.54, "density_g_per_cm3": 5.51, "volume_Å3_per_atom": 21.18, "magnetic_order": "none", "dimensions_of_bonding": 3, "is_polar": false, "nearest_neighbours_Å": {"Cu–S": 2.29, "Cu–Se": 2.45, "Lu–S": 2.68, "Ca–S": 2.93}, "neighbours": {"Ca": "4 S at 2.93 Å and 2 Se at 2.95 Å [CaS₄Se₂ trigonal prism]", "Lu": "4 S at 2.68 Å, 2 Se at 2.85 Å and 4 Cu at 3.23 Å [LuS₄Se₂ octahedron]", "Cu": "2 S at 2.29 Å, 2 Se at 2.45 Å and 4 Lu at 3.23 Å [CuS₂Se₂ tetrahedron, angles 103 to 112°]", "Se": "2 Cu at 2.45 Å (103° apart), 2 Lu at 2.85 Å and 2 Ca at 2.95 Å", "S": "1 Cu at 2.29 Å, 2 Lu at 2.68 Å and 2 Ca at 2.93 Å"}, "shortest_distances_of_other_pairs_Å": {"Ca–Cu": 3.27, "Ca–Ca": 3.84, "Lu–Lu": 3.84, "Cu–Cu": 3.84, "Ca–Lu": 3.94}, "lowest_mixture_of_other_formulas": [{"formula": "CaLu2S4", "space_group": "Pnma", "share_of_atoms": 0.583, "formation_energy_eV_per_atom": -2.376, "structure_is_from": "the Materials Project"}, {"formula": "Cu3Se2", "space_group": "P-42_1m", "share_of_atoms": 0.208, "formation_energy_eV_per_atom": -0.191, "structure_is_from": "the Materials Project"}, {"formula": "CaSe", "space_group": "Fm-3m", "share_of_atoms": 0.167, "formation_energy_eV_per_atom": -2.324, "structure_is_from": "the Materials Project"}, {"formula": "Cu", "share_of_atoms": 0.042}], "energy_above_that_mixture_meV_per_atom": 17}, "notes_on_the_results": {"notes": ["Through its 2 Se and 4 S, Ca shares faces with 2 Ca, edges with 2 Lu and 3 Cu, and corners with 8 Lu and 2 Cu. Through its 2 Se and 4 S, Lu shares edges with 2 Ca, 2 Lu and 4 Cu, and corners with 8 Ca and 2 Lu (Lu–Se–Lu 130°). Through its 2 Se and 2 S, Cu shares edges with 3 Ca and 4 Lu, and corners with 2 Ca and 2 Cu (Cu–Se–Cu 103°).", "The formation energy is relative to fcc Ca, hcp Lu (ferromagnetic in r²SCAN, unlike the real metal; the moments lower that metal by about 25 meV per Lu atom), fcc Cu, trigonal Se and orthorhombic S₈.", "No moments survive from a start with parallel spins.", "The band gap is indirect, from Γ to the zone-boundary point k = (0, 1, 0). The least direct gap lies at the zone-boundary point k = (0, 1, 0). Here k is in the reciprocal axes of the conventional cell."]}, "run_times": {"relaxation_and_ground_state": ["The learned potential PET-MAD, first guess at the structure, which DFT may not use (12 atoms): 9 s on 4 vCPUs (AMD EPYC).", "r²SCAN single point, 2 runs (12 atoms): 24 s (48 k-points, spin-polarised) and 30 s (180 k-points) on 4 vCPUs (Intel Xeon).", "r²SCAN relaxation (12 atoms, 48 k-points, 5 steps): 18 s on 4 vCPUs (Intel Xeon).", "r²SCAN single point with band energies, 2 runs (12 atoms, 48 k-points): 15 s (bands at 8 k-points) and 24 s (bands at 50 k-points) on 4 vCPUs (Intel Xeon).", "Together these used 8.0 vCPU-minutes."]}}